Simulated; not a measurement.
{"series": "Single impacts of O on bare Ru(0001), along the normal, aimed at a point 0.1 Å from the highest Ru atom", "what_changes": "the impact's energy", "about": "These values are gathered from the members' own records, and the series may have further members that aren't given here. A pair of members is compared in the methods that have both. The methods disagree on it if two put it in opposite orders, each by more than any stated margin, and it's otherwise too close to tell if one is within that margin. Signs are counted likewise. A percentage is null where the mean size is within the margin. Agreement between methods doesn't show that they're right.", "quantities": [{"quantity": "the share of its energy that the projectile takes away, in %", "methods_and_checks": ["Each value is from one trajectory of a neutral atom into a slab at rest, by Born–Oppenheimer dynamics in VASP in the functional that is named. It hasn't been checked against measurements. The periodic cells are small, which can change what leaves and the damage. Such cells were tested against much larger ones with Ar, on a learned potential. Where either cell lost an atom off its top, both lost as many in about 70%. The counts of broken bonds differed by 28% of their mean. Bonds are judged by distance."], "members": [{"member": "5 eV", "note": "Nothing else leaves within 110 fs. No bond is left broken or new. Its own record lists a doubt."}, {"member": "25 eV", "note": "In r²SCAN: The O is reflected, and keeps 13.96 eV (55.8% of its energy). Nothing else leaves within 128 fs. No bond is left broken or new. Its own record lists a doubt.", "r²SCAN": 55.8}]}, {"quantity": "the projectile's greatest depth beneath the host's highest atom, in Å", "methods_and_checks": ["Each value is from one trajectory of a neutral atom into a slab at rest, by Born–Oppenheimer dynamics in VASP in the functional that is named. It hasn't been checked against measurements."], "members": [{"member": "5 eV", "note": "Its own record lists a doubt.", "r²SCAN": -1.31}, {"member": "25 eV", "note": "Its own record lists a doubt.", "r²SCAN": -1.08}]}, {"quantity": "the greatest kinetic energy of any of the slab's atoms, in eV", "methods_and_checks": ["Each value is from one trajectory of a neutral atom into a slab at rest, by Born–Oppenheimer dynamics in VASP in the functional that is named. It hasn't been checked against measurements."], "members": [{"member": "5 eV", "note": "Its own record lists a doubt.", "r²SCAN": 2.87}, {"member": "25 eV", "note": "Its own record lists a doubt.", "r²SCAN": 11.37}]}, {"quantity": "the potential energy at the step with the greatest force on the projectile, in eV", "methods_and_checks": ["Single points in VASP on structures from one r²SCAN trajectory for each member, counted from the slab at rest and the projectile far away. All the methods share those structures, and what an impact leaves is partly chance, so their agreement doesn't make a jump between members a trend. No such energy has been checked against a measurement."], "members": [{"member": "5 eV", "note": "Its own record lists a doubt.", "r²SCAN": 4.2, "r²SCAN+rVV10": 4.09, "PBEsol": 3.5, "RPBE": 4.77}, {"member": "25 eV", "note": "Its own record lists a doubt.", "r²SCAN": 21.88, "r²SCAN+rVV10": 21.77, "PBEsol": 21.2, "RPBE": 22.73}], "agreement": {"margin": 0.2, "all methods": {"on_each_member's_sign": {"agree": 2, "disagree": 0}, "on_each_pair's_order": {"agree": 1, "disagree": 0}}, "r²SCAN+rVV10 against r²SCAN": {"on_each_member's_sign": {"agree": 2, "disagree": 0}, "on_each_pair's_order": {"agree": 1, "disagree": 0}, "mean_difference": -0.11, "mean_absolute_difference_as_percent_of_the_mean_size": 0.8, "mean_absolute_difference_in_changes_between_members_as_percent_of_their_mean_size": 0.0}, "PBEsol against r²SCAN": {"on_each_member's_sign": {"agree": 2, "disagree": 0}, "on_each_pair's_order": {"agree": 1, "disagree": 0}, "mean_difference": -0.69, "mean_absolute_difference_as_percent_of_the_mean_size": 5.3, "mean_absolute_difference_in_changes_between_members_as_percent_of_their_mean_size": 0.1}, "RPBE against r²SCAN": {"on_each_member's_sign": {"agree": 2, "disagree": 0}, "on_each_pair's_order": {"agree": 1, "disagree": 0}, "mean_difference": 0.71, "mean_absolute_difference_as_percent_of_the_mean_size": 5.4, "mean_absolute_difference_in_changes_between_members_as_percent_of_their_mean_size": 1.6}}}]}